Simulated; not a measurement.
{"formula": "La2Pt3ZnP4", "space_group": "P-4m2", "property": "orbital make-up of the electronic states", "method": {"name": "r²SCAN, with Löwdin's projections of the states", "program": "our DFT code", "known_error": "In our tests on 61 crystals, our DFT code and VASP agreed within 0.05 eV on a centre and 1 point on a share nine times in ten, but another choice of orbitals often changes a share by 10 to 60% of itself, and typically moves a centre by 0.1 eV, or by 0.3 for an early metal's d and 0.7 for a metal's p."}, "notes": ["Our DFT code projects the states on free atoms' orbitals, made orthogonal by Löwdin's method, and our own script averages over energy, so counts and shares are approximate.", "A shell's centre is the mean energy of the middle 80% of its filled states, over all its element's atoms, and its marks are the means around their 10% and 90% points. Its count includes its share of the bonds, so a formally empty shell has one too.", "In our tests against measurement (in arXiv:1505.05245 and arXiv:2007.11150), r²SCAN put the d states of Zn and Cd 1.6 to 3.2 eV too high.", "Energies are from the Fermi level, and states are counted down to −12 eV, or −17 for La 5d, Zn 3d and P 3p. A shell may have gaps between its marks, so its centre is a mean and needn't be a level. Weight in a distant band can pull a mark far out, and the centre too.", "Densities of states are of both spins, and are converged to about 5%, except beside narrow peaks and in dips. Those at the Fermi level are averaged over about 0.1 eV, so beside a steep edge they take in its tail.", "The rest of the states lies in shells that aren't named, such as most elements' outer s, or in no orbital, as between the atoms. Most metals' empty p shells aren't projected on, so their neighbours' counts and shares take in part of that weight.", "The d shell of La is wide enough to take in part of the neighbours' states, so its weight in the filled states and at the Fermi level can be too high.", "The f shell of La is empty in the free atom, so its count is mixed in from other states, and its weight in the filled states and at the Fermi level depends much on the projection.", "These states are calculated without spin–orbit coupling, which would split Pt 5d."], "structure": {"cell": {"a": 4.379, "c": 9.445}, "sites": [["La", "2g", 0, 0.5, 0.2539], ["Pt", "1a", 0, 0, 0], ["Pt", "2g", 0, 0.5, 0.6095], ["Zn", "1b", 0.5, 0.5, 0], ["P", "1c", 0.5, 0.5, 0.5], ["P", "1d", 0, 0, 0.5], ["P", "2g", 0, 0.5, 0.8695]], "relaxed_in": "r²SCAN", "starting_structure": "a calculated one from the Alexandria database"}, "values": {"filled_shells": {"La 5d": {"electrons_per_atom": 2.3, "centre_eV": -3.63, "lower_mark_eV": null, "upper_mark_eV": -0.8}, "La 4f": {"electrons_per_atom": 0.2, "centre_eV": -2.2, "lower_mark_eV": -6.0, "upper_mark_eV": -0.3}, "Pt 5d": {"electrons_per_atom": 8.8, "centre_eV": -4.48, "lower_mark_eV": -6.8, "upper_mark_eV": -2.0}, "Zn 3d": {"electrons_per_atom": 9.9, "centre_eV": -8.15, "lower_mark_eV": -8.3, "upper_mark_eV": -7.6}, "P 3p": {"electrons_per_atom": 3.7, "centre_eV": -4.7, "lower_mark_eV": -7.6, "upper_mark_eV": -1.3}}, "states_at_the_fermi_level_per_eV_per_atom": 0.21, "mean_states_per_eV_per_atom_in_ranges_from_the_fermi_level": {"−1.5 to 0 eV": 0.34, "−0.3 to 0 eV": 0.27, "0 to 0.3 eV": 0.19, "0 to 1.5 eV": 0.4}, "shares_at_the_fermi_level_percent": {"P 3p": 30, "La 5d": 23, "Pt 5d": 17, "La 4f": 7, "the rest": 22}, "states_at_the_fermi_level_per_eV_per_atom_of_its_element": {"La 5d": 0.24, "La 4f": 0.077, "Pt 5d": 0.12, "Zn 3d": 0.01, "P 3p": 0.16}}, "ground_state": {"method": "r²SCAN", "program": "our DFT code", "energy_above_hull_meV_per_atom": 132, "magnetic_order": "none"}, "notes_on_the_results": {"notes": ["Part of La 5d lies far down, among the s bands, which pull its lower mark down to −10.0 eV, so that isn't given as a value.", "Within 1.5 eV of the Fermi level the density of states, per eV and atom and averaged over about 0.1 eV, is highest (0.69) at the upper end of that range. Within 1.5 eV of the Fermi level it is lowest (0.18) at +0.10 eV."]}, "run_times": {"this_property": ["Our DFT code, r²SCAN single point with density of states (10 atoms, 256 k-points, 1,575-point k-mesh for the density of states): 33 s on 16 vCPUs (Intel Xeon)."]}}